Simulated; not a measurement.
{"formula": "TiO2", "space_group": "P4_2/mnm", "property": "point defect", "of": {"defect": "Zn on Ti's site"}, "method": {"name": "r²SCAN supercell at one k-point, searched from several starting structures in PBEsol, corrected for its size, and set against HSE06's band edges, with the energies of the states that are stable or nearly so from a larger supercell of 192 atoms", "program": "VASP 6.6.1, with our DFT code for the band edges and the permittivity, and pydefect 0.10.1 for the correction", "known_error": "This sort of defect wasn't checked systematically, but donors' levels deeper than 0.1 eV were 0.4 eV from measured ones on average, and anion vacancies' 0.6 eV; formation energies were 0.5 eV off for Schottky and Frenkel pairs, nearly all in halides, and a like calculation of neutral oxygen vacancies was 0.8 eV off; those tests had no larger supercell."}, "notes": ["Charges from +2 to −2 were calculated, in a supercell of 78 atoms whose images lie 9.7 Å apart. There, at one mean-value k-point, away from Γ, VASP relaxed 25 defect structures with PBEsol, and then, with r²SCAN, the best at each charge that the defect held. A relaxation stops, often at its first step in the second functional, once it is predicted to gain under 4 meV more in the first or 8 meV in the second, and that gain is counted. One that runs out of steps may have up to 50 meV left. The size correction (after Kumagai and Oba) uses a static permittivity of over 200.", "Only the nearest neighbours are listed, so longer bonds may be left out. In such a compound of Ti, HSE06's gap may be too wide as well as too narrow, and the levels' depths err with it. The edges' error also passes into the formation energies of charged states, and of those with a shallow or localised carrier.", "The remaining notes are on the crystal's structure and ground state.", "A real form can lie above another if it is made at high pressure or temperature. DFT can also misrank two forms, as r²SCAN puts rutile above anatase, and hcp Co above bcc.", "The gap in r²SCAN is typically 20 to 30% too narrow, by our tests."], "caution": "Some of these results are doubtful; see the notes after them.", "values": {"host_band_gap_eV": 3.38, "stable_charges": null, "transition_levels": [{"charges": "+1/0", "above_valence_band_eV": null, "below_conduction_band_eV": null}, {"charges": "0/-2", "above_valence_band_eV": null, "below_conduction_band_eV": null}], "formation_energy_with_fermi_level_at_valence_band_top_eV": {"+1": 3.18, "0": null, "-2": 4.33}, "formation_energy_with_fermi_level_in_mid_gap_eV": 0.95, "growth_for_these_energies": {"favours_the_defect": "most", "chemical_potentials_from_elements_at_0_K_eV": {"Zn": -2.34, "Ti": -7.74}, "in_equilibrium_with": ["O₂ gas at 1000 K and 1 bar", "solid Zn₂Ti₃O₈ from the Materials Project"]}, "unpaired_electrons": {"+1": 1, "0": 0, "-2": 0}}, "structure": {"cell": {"a": 4.597, "c": 2.954}, "sites": [["Ti", "2a", 0, 0, 0], ["O", "4f", 0.3046, 0.3046, 0]], "relaxed_in": "r²SCAN", "starting_structure": "a measured one from the Crystallography Open Database"}, "ground_state": {"method": "r²SCAN", "program": "our DFT code", "energy_above_hull_meV_per_atom": 14, "magnetic_order": "none"}, "notes_on_the_results": {"notes": ["Aligned by the mean electrostatic potential, HSE06's valence-band top lies 0.62 eV below r²SCAN's, and its conduction-band bottom 0.57 eV above r²SCAN's, whose gap is 2.19 eV with the supercell's settings. Unless it is said below, a deep level stays put while those edges move, so its depth changes by that edge's shift.", "With r²SCAN, VASP also relaxed the states that are stable or nearly so in a larger supercell, of 192 atoms whose images lie 13.0 Å apart, and corrected them likewise. That changed their energies by +0.08 eV at +1, +0.01 eV at 0, −0.02 eV at −1 with the hole trapped and +0.08 eV at −2. The results include those changes, while the structures, the relaxation that follows a capture and any other state's energy are the first cell's. Counting from the valence-band top, the first cell alone gave (+1/−2) at 0.39 eV. Not all of that is settled.", "At a charge of −2, it has 6 O at 2.03 to 2.08 Å, where Ti had 6 O at 1.95 to 1.98 Å. At a charge of +1, with one unpaired electron and 71% of the atoms' spin on two O, it has 6 O at 1.89 to 2.24 Å, where Ti had 6 O at 1.95 to 1.98 Å, and lies 0.3 Å off the site, and one O atom has moved 1.1 Å off its site, and two O have formed a bond of 1.36 Å.", "The following capture's numbers are only for information, and aren't settled, since the energy of one of its two charges isn't. At a charge of +1 the defect can capture an electron from the conduction-band bottom, which frees 2.56 eV. The atoms then move, by 1.9 amu^½ Å in mass-weighted distance, and give 1.03 eV to phonons, so the emission peaks at 1.54 eV. Of that relaxation, 0.27 eV is the correction for the cell's size, mostly for the ions' polarisation beyond it. The motion and its forces are only those within the cell. By the forces that set off that motion, the phonons' mean energy is 80 meV, and so the Huang–Rhys factor is 13. That makes the band 0.67 eV wide at half its height in the cold, and 0.71 eV at 300 K. The two states' parabolas cross 0.57 eV up, which is the classical barrier to capture without light. Any error in HSE06's gap passes into these energies. This capture is at the level (+1/0), 0.82 eV above the valence-band top and 2.56 eV below the conduction-band bottom. That isn't among the levels above, since the state at a charge of 0 misses being stable by 0.43 eV where it comes nearest. In that state, it has 6 O at 1.92 to 2.23 Å, where Ti had 6 O at 1.95 to 1.98 Å, and lies 0.3 Å off the site, and one O atom has moved 1.0 Å off its site, and two O have formed a bond of 1.49 Å.", "The closed shell at a charge of 0 came out unstable beside a stable open one, from whose structure it wasn't started. So a lower form or spin of it may have been missed, and its energy and levels aren't settled.", "These numbers aren't settled, and are only for information. The charges that came out stable are +1 and −2. With the Fermi level at the valence-band top, the formation energy came out at 4.00 eV at a charge of 0. Counted from the valence-band top, the runs put the level (+1/−2) at 0.38 eV.", "With the Fermi level at the valence-band top, the formation energy is 4.12 eV at a charge of −1. By these runs that charge is never stable.", "O₂ is taken as no richer than at 1000 K and 1 bar, and all else is at 0 K. With the Fermi level less than 1.22 eV below the conduction-band bottom its energy is below zero, so it would form until it had pushed the Fermi level back.", "This defect has settled charges or levels only in DD-RSH-CAM, so no other functional confirms them.", "Across a series of dopants on Ti's site in this crystal, r²SCAN, HSE06 and DD-RSH-CAM mostly agree on the trend of the levels that all three give as values. Among 10 dopants, 41 pairs of those levels have the same charges and lie at least 5% of the gap apart in some functional, and all three put 37 of these pairs in the same order. That leaves out any level that one of them doesn't settle, on which they may agree less. On whether a dopant can turn positive, negative, both or neither anywhere in the gap, they agree for 12 of the 13 whose stable charges all three give.", "The remaining notes are on the crystal's structure and ground state.", "The crystal lies 14 meV per atom above another structure of this formula, a measured one (COD 7206075) in space group I4_1/amd."]}, "run_times": {"this_property": ["Our DFT code, r²SCAN single point (6 atoms, 144 k-points): 5 s on 4 vCPUs (AMD EPYC).", "Our DFT code, HSE06 single point with band energies (6 atoms, 200 k-points, bands at 3 k-points): 17 s on 16 vCPUs (AMD EPYC).", "Our DFT code, r²SCAN single point with band energies (6 atoms, 490 k-points, bands at 4 k-points): 9 s on 4 vCPUs (Intel Xeon).", "Our DFT code, r²SCAN DFPT Γ-point phonons, permittivity and Born charges with their ground state (6 atoms, 216 k-points, further k-points of its own for the field's response): 23 s on 4 vCPUs (AMD EPYC).", "Our DFT code, r²SCAN DFPT Γ-point phonons with their ground state (6 atoms, 882 k-points): 14 s on 16 vCPUs (AMD EPYC).", "pydefect, finite-size charge corrections, 33 runs: 1 to 6 s each on 4 vCPUs, summing to 71 s.", "Its runs, timed or not, include those on the perfect crystal, and any on an element, but not those behind its hull of competing phases."]}}